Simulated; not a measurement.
{"formula": "CaMg4Au", "space_group": "Pmma", "property": "electric field gradients and quadrupole couplings", "method": {"name": "r²SCAN", "program": "dft", "known_error": "These runs use's own PAW data, which differ from the ground state's."}, "notes": ["The gradients are for atoms at rest. Vzz is the tensor's principal value of largest size. A coupling is the size of eQVzz/h, for the isotope's tabulated quadrupole moment Q (Stone, IAEA, INDC(NDS)-0833, 2021). A site's number counts its element's sites in the structure's order.", "Spin–orbit coupling is left out, which can move the gradients at and beside Au. In our tests it moved some heavy elements' by next to nothing, and Bi's in Bi₂Se₃ by over half."], "caution": "Some of these results are doubtful; see the notes after them.", "structure": {"cell": {"a": 8.827, "b": 4.288, "c": 7.635}, "sites": [["Ca", "2e", 0.25, 0, 0.4021], ["Mg", "2a", 0, 0, 0], ["Mg", "2f", 0.25, 0.5, 0.0477], ["Mg", "4j", 0.0636, 0.5, 0.6984], ["Au", "2e", 0.25, 0, 0.7986]], "relaxed_in": "r²SCAN", "starting_structure": "a calculated one from the Alexandria database"}, "values": {"sites": {"Ca": {"Vzz_1e21_V_per_m2": 1.87, "asymmetry": 0.71, "isotope": "43Ca", "quadrupole_coupling_size_MHz": 1.84, "highest_NQR_line_MHz": 0.373}, "Mg1": {"Vzz_1e21_V_per_m2": -2.31, "asymmetry": 0.14, "isotope": "25Mg", "quadrupole_coupling_size_MHz": 11.1, "highest_NQR_line_MHz": 3.32}, "Mg2": {"Vzz_1e21_V_per_m2": 0.49, "asymmetry": 0.42, "isotope": "25Mg", "quadrupole_coupling_size_MHz": 2.35, "highest_NQR_line_MHz": 0.683}, "Mg3": {"Vzz_1e21_V_per_m2": 0.86, "asymmetry": 0.37, "isotope": "25Mg", "quadrupole_coupling_size_MHz": 4.14, "highest_NQR_line_MHz": 1.21}, "Au": {"Vzz_1e21_V_per_m2": -5.01, "asymmetry": 0.6, "Vzz_axis": "along a", "isotope": "197Au", "quadrupole_coupling_size_MHz": 66.3, "highest_NQR_line_MHz": 35.1}}}, "ground_state": {"method": "r²SCAN", "program": "dft", "energy_above_hull_meV_per_atom": 14, "magnetic_order": "none"}, "notes_on_the_results": {"notes": ["At Au, a coarser mesh of k-points changes the gradient by 17%.", "By Löwdin's projections in the DFT code, Au's d orbitals hold 9.81 electrons, and dxy + dx²−y² − (dxz + dyz)/2 − dz² is −0.01, with z along the axis of Vzz. These counts move charge from anions to cations, so they compare only between sites with like neighbours, and to about 0.03 electron. A positive imbalance makes Vzz more positive, but uneven p orbitals, which aren't counted, often outweigh it.", "The gradient at Au is less sure than the known error says. Those of linear gold(I) were 11 to 38% too small, and those of square-planar gold(III) up to 1.9 mm/s off, most of all where the measured one is near zero.", "At Ca, Mg1, Mg2 and Mg3, a coarser mesh of k-points may change the gradient by up to a quarter, or by 0.04 × 10²¹ V/m² where it is small."]}, "run_times": {"this_property": ["r²SCAN single point with electric field gradients (12 atoms, 660 k-points): 87 s on 4 vCPUs (Intel Xeon).", "r²SCAN single point with electric field gradients on a coarser k-mesh as a check (12 atoms, 320 k-points): 40 s on 4 vCPUs (Intel Xeon).", "r²SCAN single point (12 atoms, 320 k-points): 15 s on 16 vCPUs (AMD EPYC).", "Together these used 12 vCPU-minutes."]}}